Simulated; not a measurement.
{"formula": "Sr2RhAl3", "space_group": "P6_3/mmc", "property": "optical response and colour of a metal", "method": {"name": "r²SCAN", "program": "dft", "known_error": "In our tests on 21 metals, its reflectance near 633 nm missed the measured one by 4 percentage points in the median, but by 19 to 28 in copper, TiN and AuAl₂, and in an earlier test by 38 in VN."}, "notes": ["The spectrum is that of independent particles, without local fields or spin–orbit coupling. The free electrons' damping isn't calculated, but taken as 0.1 eV. The transitions between bands are smeared by 0.1 eV, and their lifetimes, which would smooth peaks and dips, are left out.", "A reflectance is a flat surface's at normal incidence, and the colour is that of its mirror reflection in daylight. They and ε are means over polarisations. The film is free-standing and has that mean ε, and the sunlight is AM1.5G. The sphere is far smaller than the wavelength, and a value for a range is a mean over photon energy. The dip is the lowest clear local minimum from 390 to 750 nm, and its place is only rough.", "The lowest plasmon is taken as the first energy at which ε₁ rises through zero with an ε₂ under 2, or under 5 if that zero is sharp. The strongest peak of energy loss can lie far higher. Over 8 eV ε₁ often grazes zero, so the plasmon can be many eV wide, and another zero could have counted. Its energy hasn't been tested against measurement."], "values": {"unscreened_plasma_energy_of_free_electrons_eV": 3.52, "least_unscreened_plasma_energy_over_polarisations_eV": 2.78, "polarisation_of_plasmon_and_onset": "across c", "lowest_plasmon_eV": 12.77, "interband_onset_eV": null, "reflectance_percent": {"450 nm": 50, "550 nm": 52, "633 nm": 49, "650 nm": 50}, "permittivity_at_633_nm": {"ε1": 1.2, "ε2": 17}, "dip_in_reflectance": {"wavelength_nm": 610, "reflectance_percent": 49}, "interband_ε2": {"0.5 eV": 43, "0.75 eV": 31, "1 eV": 25, "1.25 eV": 18, "1.5 eV": 16, "2 eV": 17, "3 eV": 11, "5 eV": 5.6}, "colour_CIELAB": {"L*": 77, "a*": -4, "b*": 0, "C*": 4}, "sunlight_absorbed_by_an_opaque_piece_percent": 46, "daylight_through_a_10_nm_film_percent": 25, "width_of_hyperbolic_range_eV": 0.0, "absorption_of_a_small_sphere_in_water_um2_per_um3": {"400 to 700 nm": 18, "700 to 1350 nm": 7.0}, "mean_interband_ε2_from_800_to_2500_nm": 25}, "structure": {"cell": {"a": 5.846, "c": 8.936}, "sites": [["Sr", "4f", "1/3", "2/3", 0.0524], ["Rh", "2a", 0, 0, 0], ["Al", "6h", 0.8477, 0.6954, 0.25]], "relaxed_in": "r²SCAN", "starting_structure": "a calculated one from the Alexandria database"}, "ground_state": {"method": "r²SCAN", "program": "dft", "energy_above_hull_meV_per_atom": 89, "magnetic_order": "none"}, "notes_on_the_results": {"notes": ["The free electrons' plasma energy is 3.52 eV (3.8 across c and 2.8 along c). The plasmon is given for light polarised across c, where the crystal conducts best. That polarisation's ε₁ first rises through zero at 1.15 eV, but with an ε₂ of 14 that is too damped to count as a plasmon. The lowest zero that is sharp, or has little loss, is the plasmon at 12.77 eV.", "For light polarised across c, the ε₂ of the transitions between bands is already over 1 at 0.3 eV, the lowest energy that is looked at, so no onset is given. A clear window, in which it stays under 1 just above the plasmon, is looked for only where the plasmon lies under 5 eV.", "At 633 nm, by axis, ε is 0.96 + 20i across c and 1.5 + 12i along c. Depending on the polarisation, it reflects 53% across c and 43% along c, a contrast of 10 points.", "The absorption of a small sphere of it in water has no strong, clear peak between 0.5 and 5 eV, but rises to 87 μm² per μm³ by 5 eV. The sphere's plasmon needs ε₁ near −3.5 and a small ε₂.", "From 2.22 eV to 2.99 eV, ε₁ is negative for one polarisation and positive for another, and that is the widest of several such stretches. But to count as hyperbolic it has to be larger in size than ε₂ in both, and no such range is 0.05 eV wide. Within that stretch it comes nearest at 2.84 eV, where ε is −5.0 + 10i across c and 6.8 + 14i along c."]}, "run_times": {"this_property": ["r²SCAN single point with independent-particle optics (12 atoms, 320 k-points, 153 bands, k·p interpolation between the k-points): 76 s on 4 vCPUs (AMD EPYC)."]}}